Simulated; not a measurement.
{"material": "amorphous Sc₀.₇Hf₀.₃O₁N₀.₄₃ on 4H-SiC", "family": "amorphous insulators on GaN and silicon carbide", "design": {"channel": "4H-SiC", "host": "Sc", "guest": "Hf", "share": 0.3, "nitrogen": 0.3}, "what": "one periodic stack of amorphous Sc₀.₇Hf₀.₃O₁N₀.₄₃ and 4H-SiC(0001), with two interfaces", "formula": "Hf12Sc28C120H24N20O48Si120", "method": "Quenched from the melt with the learned potential PET-MAD, and partly relaxed in r²SCAN with the channel's inner planes held. The barriers use this stack's line-up, HSE06 edges for the channel, and dielectric-dependent PBE0 edges for the vibrating glass. The channel is two mirrored halves, whose backs are capped with hydrogen and face each other across a gap.", "check_against_measurements": {"summary": "Barriers for holes were compared with 18 photoemission values from three groups, mostly of simple oxides on GaN. A change of insulator within one group's values was 0.63 eV off, against 1.03 eV for predicting no change, but among the metal oxides alone it was hardly better than predicting no change. Barriers for electrons failed the same check (1.6 eV off, no better than no change), and oxynitrides, the interface's own dipole and the other properties are unchecked.", "properties": {"barrier for holes": {"bar": "missed, with an error in a change of 0.63 eV, where 0.5 was allowed and predicting no change gives 1.03", "least_change_taken_as_resolved": "0.65 eV"}}, "failed": {"barrier for electrons": "an error in a change of 1.63 eV, against a bar of 0.50 and 1.60 for predicting no change"}}, "known_limit": "Against 12 measured cases on GaN and SiC, ten of this method's conduction edges were within about 0.8 eV, as often high as low. MgO's was about 3 eV too low, and that of an oxide of Al and Ti 1.5 eV too high. So a change in the barrier for electrons between insulators was no better than predicting none.", "caveats": ["By our own rule, a cell is partly crystallised if its cations' strongest Bragg peak is over half a perfect crystal's. Glassy ones have 0.15 to 0.4 of it, and some lie between.", "The hybrid's gaps of these glasses can miss those of real films by about 2 eV either way. Silica's is 9.9 eV against a measured 8.9 (Afanas'ev and Stesmans, 2000), and MgO's barriers on GaN are 2.3 eV for holes and 0.1 for electrons, against a measured 1.2 and 2.8 (Supardan and colleagues, 2019)."], "quench_ps": 13.8, "partly_crystallised": false, "strongest_bragg_peak_of_the_cations": 0.363, "barriers_ev": {"electrons": 0.003, "holes": 1.084}, "r2scan_gap_at_one_k_point_ev": 1.407, "largest_force_left_ev_angstrom": 0.033, "structure_from_learned_potential": {"lattice_angstrom": [[9.228, 5.328, 0.0], [-9.228, 5.328, 0.0], [0.0, 0.0, 43.8]], "sites_fractional": [["Si", 0.0004, 0.5071, 0.6277], ["Si", 0.1674, 0.8416, 0.6268], ["Si", 0.0024, 0.0075, 0.6229], ["Si", 0.1659, 0.341, 0.6274], ["Si", 0.3312, 0.6726, 0.625], ["Si", 0.3337, 0.173, 0.6275], ["Si", 0.4987, 0.5036, 0.6245], ["Si", 0.6655, 0.8408, 0.6263], ["Si", 0.4983, 0.0067, 0.627], ["Si", 0.6662, 0.3363, 0.627], ["Si", 0.8343, 0.6712, 0.6235], ["Si", 0.834, 0.1765, 0.6266], ["C", 0.1651, 0.6722, 0.6118], ["C", 0.3329, 0.0062, 0.6117], ["C", 0.169, 0.1752, 0.6115], ["C", 0.3329, 0.5053, 0.6115], ["C", 0.4995, 0.8385, 0.6119], ["C", 0.501, 0.3376, 0.6119], ["C", 0.6662, 0.6728, 0.6118], ["C", 0.8323, 0.0059, 0.6117], ["C", 0.6661, 0.1712, 0.6118], ["C", 0.8327, 0.5025, 0.6119], ["C", 0.0001, 0.8383, 0.6105], ["C", 0.0008, 0.3407, 0.6121], ["Si", 0.1662, 0.6674, 0.5686], ["Si", 0.3333, 0.0011, 0.5688], ["Si", 0.1676, 0.1686, 0.5684], ["Si", 0.3327, 0.5005, 0.5683], ["Si", 0.4999, 0.8343, 0.5685], ["Si", 0.5001, 0.3334, 0.5685], ["Si", 0.6664, 0.6679, 0.5681], ["Si", 0.8326, 0.001, 0.5683], ["Si", 0.6664, 0.1676, 0.5687], ["Si", 0.8333, 0.4996, 0.5685], ["Si", 0.0005, 0.8341, 0.5678], ["Si", 0.0002, 0.3348, 0.5688], ["C", 0.1667, 0.5, 0.5539], ["C", 0.3333, 0.8333, 0.5539], ["C", 0.1667, 1.0, 0.5539], ["C", 0.3333, 0.3333, 0.5539], ["C", 0.5, 0.6667, 0.5539], ["C", 0.5, 0.1667, 0.5539], ["C", 0.6667, 0.5, 0.5539], ["C", 0.8333, 0.8333, 0.5539], ["C", 0.6667, 1.0, 0.5539], ["C", 0.8333, 0.3333, 0.5539], ["C", 0.0, 0.6667, 0.5539], ["C", 0.0, 0.1667, 0.5539], ["Si", 0.1667, 0.5, 0.5107], ["Si", 0.3333, 0.8333, 0.5107], ["Si", 0.1667, 1.0, 0.5107], ["Si", 0.3333, 0.3333, 0.5107], ["Si", 0.5, 0.6667, 0.5107], ["Si", 0.5, 0.1667, 0.5107], ["Si", 0.6667, 0.5, 0.5107], ["Si", 0.8333, 0.8333, 0.5107], ["Si", 0.6667, 1.0, 0.5107], ["Si", 0.8333, 0.3333, 0.5107], ["Si", 0.0, 0.6667, 0.5107], ["Si", 0.0, 0.1667, 0.5107], ["C", 0.1667, 0.6667, 0.4963], ["C", 0.3333, 0.0, 0.4963], ["C", 0.1667, 0.1667, 0.4963], ["C", 0.3333, 0.5, 0.4963], ["C", 0.5, 0.8333, 0.4963], ["C", 0.5, 0.3333, 0.4963], ["C", 0.6667, 0.6667, 0.4963], ["C", 0.8333, 0.0, 0.4963], ["C", 0.6667, 0.1667, 0.4963], ["C", 0.8333, 0.5, 0.4963], ["C", 0.0, 0.8333, 0.4963], ["C", 0.0, 0.3333, 0.4963], ["Si", 0.1667, 0.6667, 0.4532], ["Si", 0.3333, 0.0, 0.4532], ["Si", 0.1667, 0.1667, 0.4532], ["Si", 0.3333, 0.5, 0.4532], ["Si", 0.5, 0.8333, 0.4532], ["Si", 0.5, 0.3333, 0.4532], ["Si", 0.6667, 0.6667, 0.4532], ["Si", 0.8333, 0.0, 0.4532], ["Si", 0.6667, 0.1667, 0.4532], ["Si", 0.8333, 0.5, 0.4532], ["Si", 0.0, 0.8333, 0.4532], ["Si", 0.0, 0.3333, 0.4532], ["C", 1.0, 0.5, 0.439], ["C", 0.1667, 0.8333, 0.439], ["C", 0.0, 0.0, 0.439], ["C", 0.1667, 0.3333, 0.439], ["C", 0.3333, 0.6667, 0.439], ["C", 0.3333, 0.1667, 0.439], ["C", 0.5, 0.5, 0.439], ["C", 0.6667, 0.8333, 0.439], ["C", 0.5, 1.0, 0.439], ["C", 0.6667, 0.3333, 0.439], ["C", 0.8333, 0.6667, 0.439], ["C", 0.8333, 0.1667, 0.439], ["Si", 1.0, 0.5, 0.3957], ["Si", 0.1667, 0.8333, 0.3957], ["Si", 0.0, 0.0, 0.3957], ["Si", 0.1667, 0.3333, 0.3957], ["Si", 0.3333, 0.6667, 0.3957], ["Si", 0.3333, 0.1667, 0.3957], ["Si", 0.5, 0.5, 0.3957], ["Si", 0.6667, 0.8333, 0.3957], ["Si", 0.5, 1.0, 0.3957], ["Si", 0.6667, 0.3333, 0.3957], ["Si", 0.8333, 0.6667, 0.3957], ["Si", 0.8333, 0.1667, 0.3957], ["C", 0.1667, 0.6667, 0.3813], ["C", 0.3333, 0.0, 0.3813], ["C", 0.1667, 0.1667, 0.3813], ["C", 0.3333, 0.5, 0.3813], ["C", 0.5, 0.8333, 0.3813], ["C", 0.5, 0.3333, 0.3813], ["C", 0.6667, 0.6667, 0.3813], ["C", 0.8333, 0.0, 0.3813], ["C", 0.6667, 0.1667, 0.3813], ["C", 0.8333, 0.5, 0.3813], ["C", 0.0, 0.8333, 0.3813], ["C", 0.0, 0.3333, 0.3813], ["H", 0.1667, 0.6667, 0.3569], ["H", 0.3333, 0.0, 0.3569], ["H", 0.1667, 0.1667, 0.3569], ["H", 0.3333, 0.5, 0.3569], ["H", 0.5, 0.8333, 0.3569], ["H", 0.5, 0.3333, 0.3569], ["H", 0.6667, 0.6667, 0.3569], ["H", 0.8333, 0.0, 0.3569], ["H", 0.6667, 0.1667, 0.3569], ["H", 0.8333, 0.5, 0.3569], ["H", 0.0, 0.8333, 0.3569], ["H", 0.0, 0.3333, 0.3569], ["Si", 0.9996, 0.4985, 0.0003], ["Si", 0.1624, 0.8245, 0.9998], ["Si", 0.9973, 0.9909, 0.9974], ["Si", 0.1644, 0.3291, 0.008], ["Si", 0.3301, 0.6646, 0.9993], ["Si", 0.3312, 0.1657, 0.9977], ["Si", 0.4993, 0.4972, 0.9993], ["Si", 0.6669, 0.8307, 0.999], ["Si", 0.4976, 0.9954, 0.999], ["Si", 0.6661, 0.3301, 0.0002], ["Si", 0.8311, 0.6637, 0.0006], ["Si", 0.831, 0.1587, 0.997], ["C", 0.1649, 0.6618, 0.0154], ["C", 0.3304, 0.9971, 0.0128], ["C", 0.1638, 0.1614, 0.0139], ["C", 0.3328, 0.4976, 0.0141], ["C", 0.4981, 0.83, 0.0138], ["C", 0.4989, 0.331, 0.0138], ["C", 0.6636, 0.6624, 0.0144], ["C", 0.8344, 0.9974, 0.0136], ["C", 0.6662, 0.1626, 0.0135], ["C", 0.8323, 0.4966, 0.0143], ["C", 0.9986, 0.8292, 0.0147], ["C", 0.9961, 0.3289, 0.0138], ["Si", 0.1664, 0.6664, 0.0577], ["Si", 0.3331, 0.9997, 0.0566], ["Si", 0.166, 0.1647, 0.0578], ["Si", 0.3342, 0.5005, 0.0581], ["Si", 0.4998, 0.8334, 0.0569], ["Si", 0.5002, 0.333, 0.0571], ["Si", 0.6663, 0.6661, 0.0573], ["Si", 0.8333, 0.9994, 0.0566], ["Si", 0.6664, 0.1653, 0.0569], ["Si", 0.8332, 0.4998, 0.0575], ["Si", 0.9994, 0.8327, 0.0573], ["Si", 0.9983, 0.3322, 0.058], ["C", 0.1667, 0.5, 0.0717], ["C", 0.3333, 0.8333, 0.0717], ["C", 0.1667, 1.0, 0.0717], ["C", 0.3333, 0.3333, 0.0717], ["C", 0.5, 0.6667, 0.0717], ["C", 0.5, 0.1667, 0.0717], ["C", 0.6667, 0.5, 0.0717], ["C", 0.8333, 0.8333, 0.0717], ["C", 0.6667, 1.0, 0.0717], ["C", 0.8333, 0.3333, 0.0717], ["C", 0.0, 0.6667, 0.0717], ["C", 0.0, 0.1667, 0.0717], ["Si", 0.1667, 0.5, 0.115], ["Si", 0.3333, 0.8333, 0.115], ["Si", 0.1667, 1.0, 0.115], ["Si", 0.3333, 0.3333, 0.115], ["Si", 0.5, 0.6667, 0.115], ["Si", 0.5, 0.1667, 0.115], ["Si", 0.6667, 0.5, 0.115], ["Si", 0.8333, 0.8333, 0.115], ["Si", 0.6667, 1.0, 0.115], ["Si", 0.8333, 0.3333, 0.115], ["Si", 0.0, 0.6667, 0.115], ["Si", 0.0, 0.1667, 0.115], ["C", 0.1667, 0.6667, 0.1294], ["C", 0.3333, 0.0, 0.1294], ["C", 0.1667, 0.1667, 0.1294], ["C", 0.3333, 0.5, 0.1294], ["C", 0.5, 0.8333, 0.1294], ["C", 0.5, 0.3333, 0.1294], ["C", 0.6667, 0.6667, 0.1294], ["C", 0.8333, 0.0, 0.1294], ["C", 0.6667, 0.1667, 0.1294], ["C", 0.8333, 0.5, 0.1294], ["C", 0.0, 0.8333, 0.1294], ["C", 0.0, 0.3333, 0.1294], ["Si", 0.1667, 0.6667, 0.1725], ["Si", 0.3333, 0.0, 0.1725], ["Si", 0.1667, 0.1667, 0.1725], ["Si", 0.3333, 0.5, 0.1725], ["Si", 0.5, 0.8333, 0.1725], ["Si", 0.5, 0.3333, 0.1725], ["Si", 0.6667, 0.6667, 0.1725], ["Si", 0.8333, 0.0, 0.1725], ["Si", 0.6667, 0.1667, 0.1725], ["Si", 0.8333, 0.5, 0.1725], ["Si", 0.0, 0.8333, 0.1725], ["Si", 0.0, 0.3333, 0.1725], ["C", 1.0, 0.5, 0.1867], ["C", 0.1667, 0.8333, 0.1867], ["C", 0.0, 0.0, 0.1867], ["C", 0.1667, 0.3333, 0.1867], ["C", 0.3333, 0.6667, 0.1867], ["C", 0.3333, 0.1667, 0.1867], ["C", 0.5, 0.5, 0.1867], ["C", 0.6667, 0.8333, 0.1867], ["C", 0.5, 1.0, 0.1867], ["C", 0.6667, 0.3333, 0.1867], ["C", 0.8333, 0.6667, 0.1867], ["C", 0.8333, 0.1667, 0.1867], ["Si", 1.0, 0.5, 0.2299], ["Si", 0.1667, 0.8333, 0.2299], ["Si", 0.0, 0.0, 0.2299], ["Si", 0.1667, 0.3333, 0.2299], ["Si", 0.3333, 0.6667, 0.2299], ["Si", 0.3333, 0.1667, 0.2299], ["Si", 0.5, 0.5, 0.2299], ["Si", 0.6667, 0.8333, 0.2299], ["Si", 0.5, 1.0, 0.2299], ["Si", 0.6667, 0.3333, 0.2299], ["Si", 0.8333, 0.6667, 0.2299], ["Si", 0.8333, 0.1667, 0.2299], ["C", 0.1667, 0.6667, 0.2443], ["C", 0.3333, 0.0, 0.2443], ["C", 0.1667, 0.1667, 0.2443], ["C", 0.3333, 0.5, 0.2443], ["C", 0.5, 0.8333, 0.2443], ["C", 0.5, 0.3333, 0.2443], ["C", 0.6667, 0.6667, 0.2443], ["C", 0.8333, 0.0, 0.2443], ["C", 0.6667, 0.1667, 0.2443], ["C", 0.8333, 0.5, 0.2443], ["C", 0.0, 0.8333, 0.2443], ["C", 0.0, 0.3333, 0.2443], ["H", 0.1667, 0.6667, 0.2688], ["H", 0.3333, 0.0, 0.2688], ["H", 0.1667, 0.1667, 0.2688], ["H", 0.3333, 0.5, 0.2688], ["H", 0.5, 0.8333, 0.2688], ["H", 0.5, 0.3333, 0.2688], ["H", 0.6667, 0.6667, 0.2688], ["H", 0.8333, 0.0, 0.2688], ["H", 0.6667, 0.1667, 0.2688], ["H", 0.8333, 0.5, 0.2688], ["H", 0.0, 0.8333, 0.2688], ["H", 0.0, 0.3333, 0.2688], ["O", 0.1541, 0.7921, 0.9049], ["Sc", 0.1591, 0.0158, 0.69], ["O", 0.4919, 0.501, 0.9615], ["N", 0.391, 0.8223, 0.8479], ["O", 0.1326, 0.6943, 0.7262], ["O", 0.3949, 0.0963, 0.8606], ["O", 0.3152, 0.6542, 0.9628], ["Sc", 0.3509, 0.4585, 0.8099], ["Hf", 0.6735, 0.5041, 0.8158], ["O", 0.6664, 0.3296, 0.6652], ["Sc", 0.9073, 0.5909, 0.8745], ["Sc", 0.6942, 0.0621, 0.7551], ["Sc", 0.7393, 0.1012, 0.8674], ["O", 0.5412, 0.5212, 0.7814], ["O", 0.1349, 0.2636, 0.9095], ["N", 0.382, 0.6703, 0.7922], ["O", 0.6698, 0.1829, 0.723], ["O", 0.8343, 0.5175, 0.7207], ["O", 0.0222, 0.4727, 0.795], ["O", 0.2418, 0.3257, 0.7715], ["O", 0.6619, 0.6776, 0.7293], ["Hf", 0.0121, 0.8166, 0.8107], ["O", 0.8112, 0.0129, 0.8988], ["Sc", 0.0488, 0.2535, 0.7492], ["N", 0.3353, 0.1855, 0.9593], ["O", 0.8934, 0.1871, 0.7827], ["N", 0.4941, 0.0081, 0.6657], ["Sc", 0.8308, 0.3316, 0.9342], ["Sc", 0.6615, 0.4916, 0.7475], ["O", 0.2395, 0.5086, 0.8451], ["Sc", 0.4785, 0.8465, 0.6881], ["N", 0.6454, 0.168, 0.9025], ["Sc", 0.4992, 0.1639, 0.6925], ["N", 0.6703, 0.8315, 0.9607], ["N", 0.9765, 0.4635, 0.9003], ["O", 0.9286, 0.2514, 0.8482], ["N", 0.8317, 0.705, 0.9016], ["Sc", 0.4124, 0.669, 0.8734], ["Sc", 0.847, 0.8523, 0.7513], ["Hf", 0.3159, 0.2004, 0.7517], ["Hf", 0.0989, 0.3905, 0.8801], ["N", 0.1492, 0.8455, 0.6653], ["N", 0.6673, 0.8451, 0.6678], ["O", 0.1346, 0.7522, 0.7841], ["N", 0.1786, 0.3667, 0.6665], ["O", 0.4725, 0.3639, 0.8335], ["O", 0.7724, 0.9521, 0.8394], ["Sc", 0.2959, 0.8879, 0.7535], ["Sc", 0.9675, 0.1056, 0.8185], ["O", 0.4841, 0.3358, 0.7247], ["O", 0.6513, 0.0909, 0.8156], ["Sc", 0.9986, 0.8093, 0.9361], ["O", 0.8294, 0.6671, 0.6615], ["O", 0.3269, 0.6792, 0.6632], ["O", 0.3112, 0.0343, 0.7226], ["Sc", 0.4842, 0.6797, 0.7528], ["Sc", 0.6382, 0.9575, 0.9328], ["Hf", 0.8164, 0.3091, 0.8115], ["Sc", 0.1621, 0.63, 0.9336], ["O", 0.4733, 0.8752, 0.736], ["O", 0.0059, 0.0172, 0.6608], ["O", 0.6693, 0.3264, 0.9623], ["O", 0.5018, 0.0011, 0.961], ["Sc", 0.9629, 0.1025, 0.932], ["N", 0.3191, 0.0698, 0.7847], ["O", 0.5839, 0.7542, 0.9019], ["Sc", 0.7524, 0.797, 0.8714], ["O", 0.9554, 0.8528, 0.7123], ["O", 0.5031, 0.5081, 0.6626], ["N", 0.7546, 0.4058, 0.8463], ["N", 0.0099, 0.9829, 0.9589], ["O", 0.8687, 0.6854, 0.7712], ["Sc", 0.5697, 0.2794, 0.8731], ["O", 0.1613, 0.1813, 0.7205], ["O", 0.1785, 0.2453, 0.8274], ["N", 0.8357, 0.1616, 0.9574], ["Hf", 0.2963, 0.1451, 0.8262], ["N", 0.8406, 0.1842, 0.6658], ["Sc", 0.827, 0.3364, 0.6942], ["O", 0.8272, 0.6631, 0.9633], ["Hf", 0.9726, 0.5641, 0.7598], ["O", 0.6663, 0.867, 0.7742], ["O", 0.8251, 0.6956, 0.8349], ["Hf", 0.9964, 0.6931, 0.6911], ["O", 0.8539, 0.0497, 0.7304], ["Hf", 0.8525, 0.0263, 0.6847], ["Sc", 0.499, 0.1722, 0.9379], ["O", 0.3537, 0.5535, 0.7167], ["O", 0.1473, 0.7935, 0.9631], ["Hf", 0.5603, 0.846, 0.8166], ["O", 0.0133, 0.3977, 0.7271], ["N", 0.0005, 0.5186, 0.6675], ["O", 0.2657, 0.5543, 0.9049], ["O", 0.9806, 0.9676, 0.7869], ["Hf", 0.1734, 0.5168, 0.6923], ["Sc", 0.2066, 0.6442, 0.8163], ["Sc", 0.6695, 0.6664, 0.6843], ["O", 0.9962, 0.4893, 0.9629], ["Hf", 0.2422, 0.881, 0.8655], ["O", 0.4862, 0.3301, 0.908], ["Sc", 0.6631, 0.6671, 0.9363], ["Sc", 0.3379, 0.3379, 0.9328], ["N", 0.3362, 0.185, 0.6667], ["Sc", 0.3401, 0.3574, 0.69], ["N", 0.1203, 0.9643, 0.8433], ["O", 0.5589, 0.6776, 0.8412], ["O", 0.0779, 0.6963, 0.8436], ["N", 0.7425, 0.4081, 0.782]]}, "structure_after_r2scan": {"lattice_angstrom": [[9.228, 5.328, 0.0], [-9.228, 5.328, 0.0], [0.0, 0.0, 43.8]], "sites_fractional": [["Si", 0.0013, 0.5046, 0.6273], ["Si", 0.1679, 0.8388, 0.6264], ["Si", 0.0031, 0.0049, 0.623], ["Si", 0.1665, 0.3383, 0.6271], ["Si", 0.3317, 0.6701, 0.6248], ["Si", 0.3345, 0.1705, 0.627], ["Si", 0.4993, 0.5008, 0.6241], ["Si", 0.6662, 0.8384, 0.6265], ["Si", 0.4986, 0.0042, 0.6268], ["Si", 0.6672, 0.3343, 0.6268], ["Si", 0.8352, 0.6689, 0.6235], ["Si", 0.8352, 0.174, 0.6265], ["C", 0.1663, 0.6702, 0.6116], ["C", 0.3336, 0.0041, 0.6115], ["C", 0.169, 0.1725, 0.6114], ["C", 0.3338, 0.5034, 0.6114], ["C", 0.5002, 0.8363, 0.6119], ["C", 0.5019, 0.3357, 0.6116], ["C", 0.667, 0.6706, 0.6118], ["C", 0.8332, 0.0037, 0.6118], ["C", 0.667, 0.1694, 0.6117], ["C", 0.8334, 0.5009, 0.6118], ["C", 0.0003, 0.8363, 0.6105], ["C", 0.0013, 0.3384, 0.6119], ["Si", 0.1663, 0.6671, 0.5685], ["Si", 0.3333, 0.0007, 0.5686], ["Si", 0.1676, 0.1682, 0.5684], ["Si", 0.3328, 0.5001, 0.5682], ["Si", 0.5001, 0.834, 0.5685], ["Si", 0.5003, 0.3329, 0.5684], ["Si", 0.6665, 0.6676, 0.5681], ["Si", 0.8327, 0.0006, 0.5683], ["Si", 0.6666, 0.1672, 0.5687], ["Si", 0.8334, 0.4992, 0.5684], ["Si", 0.0005, 0.8337, 0.5678], ["Si", 0.0003, 0.3344, 0.5687], ["C", 0.1667, 0.5, 0.5539], ["C", 0.3333, 0.8333, 0.5539], ["C", 0.1667, 1.0, 0.5539], ["C", 0.3333, 0.3333, 0.5539], ["C", 0.5, 0.6667, 0.5539], ["C", 0.5, 0.1667, 0.5539], ["C", 0.6667, 0.5, 0.5539], ["C", 0.8333, 0.8333, 0.5539], ["C", 0.6667, 1.0, 0.5539], ["C", 0.8333, 0.3333, 0.5539], ["C", 0.0, 0.6667, 0.5539], ["C", 0.0, 0.1667, 0.5539], ["Si", 0.1667, 0.5, 0.5107], ["Si", 0.3333, 0.8333, 0.5107], ["Si", 0.1667, 1.0, 0.5107], ["Si", 0.3333, 0.3333, 0.5107], ["Si", 0.5, 0.6667, 0.5107], ["Si", 0.5, 0.1667, 0.5107], ["Si", 0.6667, 0.5, 0.5107], ["Si", 0.8333, 0.8333, 0.5107], ["Si", 0.6667, 1.0, 0.5107], ["Si", 0.8333, 0.3333, 0.5107], ["Si", 0.0, 0.6667, 0.5107], ["Si", 0.0, 0.1667, 0.5107], ["C", 0.1667, 0.6667, 0.4963], ["C", 0.3333, 0.0, 0.4963], ["C", 0.1667, 0.1667, 0.4963], ["C", 0.3333, 0.5, 0.4963], ["C", 0.5, 0.8333, 0.4963], ["C", 0.5, 0.3333, 0.4963], ["C", 0.6667, 0.6667, 0.4963], ["C", 0.8333, 0.0, 0.4963], ["C", 0.6667, 0.1667, 0.4963], ["C", 0.8333, 0.5, 0.4963], ["C", 0.0, 0.8333, 0.4963], ["C", 0.0, 0.3333, 0.4963], ["Si", 0.1667, 0.6667, 0.4532], ["Si", 0.3333, 0.0, 0.4532], ["Si", 0.1667, 0.1667, 0.4532], ["Si", 0.3333, 0.5, 0.4532], ["Si", 0.5, 0.8333, 0.4532], ["Si", 0.5, 0.3333, 0.4532], ["Si", 0.6667, 0.6667, 0.4532], ["Si", 0.8333, 0.0, 0.4532], ["Si", 0.6667, 0.1667, 0.4532], ["Si", 0.8333, 0.5, 0.4532], ["Si", 0.0, 0.8333, 0.4532], ["Si", 0.0, 0.3333, 0.4532], ["C", 1.0, 0.5, 0.439], ["C", 0.1667, 0.8333, 0.439], ["C", 0.0, 0.0, 0.439], ["C", 0.1667, 0.3333, 0.439], ["C", 0.3333, 0.6667, 0.439], ["C", 0.3333, 0.1667, 0.439], ["C", 0.5, 0.5, 0.439], ["C", 0.6667, 0.8333, 0.439], ["C", 0.5, 1.0, 0.439], ["C", 0.6667, 0.3333, 0.439], ["C", 0.8333, 0.6667, 0.439], ["C", 0.8333, 0.1667, 0.439], ["Si", 1.0, 0.5, 0.3957], ["Si", 0.1667, 0.8333, 0.3957], ["Si", 0.0, 0.0, 0.3957], ["Si", 0.1667, 0.3333, 0.3957], ["Si", 0.3333, 0.6667, 0.3957], ["Si", 0.3333, 0.1667, 0.3957], ["Si", 0.5, 0.5, 0.3957], ["Si", 0.6667, 0.8333, 0.3957], ["Si", 0.5, 1.0, 0.3957], ["Si", 0.6667, 0.3333, 0.3957], ["Si", 0.8333, 0.6667, 0.3957], ["Si", 0.8333, 0.1667, 0.3957], ["C", 0.1667, 0.6667, 0.3813], ["C", 0.3333, 0.0, 0.3813], ["C", 0.1667, 0.1667, 0.3813], ["C", 0.3333, 0.5, 0.3813], ["C", 0.5, 0.8333, 0.3813], ["C", 0.5, 0.3333, 0.3813], ["C", 0.6667, 0.6667, 0.3813], ["C", 0.8333, 0.0, 0.3813], ["C", 0.6667, 0.1667, 0.3813], ["C", 0.8333, 0.5, 0.3813], ["C", 0.0, 0.8333, 0.3813], ["C", 0.0, 0.3333, 0.3813], ["H", 0.1667, 0.6667, 0.3569], ["H", 0.3333, 0.0, 0.3569], ["H", 0.1667, 0.1667, 0.3569], ["H", 0.3333, 0.5, 0.3569], ["H", 0.5, 0.8333, 0.3569], ["H", 0.5, 0.3333, 0.3569], ["H", 0.6667, 0.6667, 0.3569], ["H", 0.8333, 0.0, 0.3569], ["H", 0.6667, 0.1667, 0.3569], ["H", 0.8333, 0.5, 0.3569], ["H", 0.0, 0.8333, 0.3569], ["H", 0.0, 0.3333, 0.3569], ["Si", 0.0005, 0.4986, 0.0005], ["Si", 0.1634, 0.8241, 0.9998], ["Si", 0.998, 0.9897, 0.9975], ["Si", 0.1651, 0.3295, 0.0084], ["Si", 0.3306, 0.6641, 0.9993], ["Si", 0.3324, 0.1664, 0.9976], ["Si", 0.5009, 0.4972, 0.9993], ["Si", 0.6673, 0.8303, 0.9989], ["Si", 0.4983, 0.9957, 0.9994], ["Si", 0.6671, 0.3301, 0.0002], ["Si", 0.8322, 0.6633, 0.0005], ["Si", 0.8322, 0.1589, 0.9976], ["C", 0.1659, 0.6617, 0.0153], ["C", 0.3309, 0.9971, 0.0127], ["C", 0.1641, 0.1613, 0.0136], ["C", 0.3339, 0.4975, 0.0141], ["C", 0.4987, 0.8299, 0.0137], ["C", 0.5, 0.3311, 0.0138], ["C", 0.6649, 0.6627, 0.0143], ["C", 0.8349, 0.9967, 0.0136], ["C", 0.6669, 0.1627, 0.0137], ["C", 0.833, 0.4965, 0.0143], ["C", 0.9996, 0.8283, 0.0146], ["C", 0.9971, 0.3291, 0.014], ["Si", 0.1665, 0.6664, 0.0577], ["Si", 0.3331, 0.9996, 0.0565], ["Si", 0.1659, 0.1648, 0.0579], ["Si", 0.3342, 0.5004, 0.0582], ["Si", 0.4997, 0.8332, 0.0569], ["Si", 0.5005, 0.333, 0.057], ["Si", 0.6666, 0.666, 0.0572], ["Si", 0.8332, 0.9991, 0.0566], ["Si", 0.6665, 0.1652, 0.0569], ["Si", 0.8333, 0.4999, 0.0574], ["Si", 0.9994, 0.8324, 0.0572], ["Si", 0.9985, 0.3322, 0.0581], ["C", 0.1667, 0.5, 0.0717], ["C", 0.3333, 0.8333, 0.0717], ["C", 0.1667, 1.0, 0.0717], ["C", 0.3333, 0.3333, 0.0717], ["C", 0.5, 0.6667, 0.0717], ["C", 0.5, 0.1667, 0.0717], ["C", 0.6667, 0.5, 0.0717], ["C", 0.8333, 0.8333, 0.0717], ["C", 0.6667, 1.0, 0.0717], ["C", 0.8333, 0.3333, 0.0717], ["C", 0.0, 0.6667, 0.0717], ["C", 0.0, 0.1667, 0.0717], ["Si", 0.1667, 0.5, 0.115], ["Si", 0.3333, 0.8333, 0.115], ["Si", 0.1667, 1.0, 0.115], ["Si", 0.3333, 0.3333, 0.115], ["Si", 0.5, 0.6667, 0.115], ["Si", 0.5, 0.1667, 0.115], ["Si", 0.6667, 0.5, 0.115], ["Si", 0.8333, 0.8333, 0.115], ["Si", 0.6667, 1.0, 0.115], ["Si", 0.8333, 0.3333, 0.115], ["Si", 0.0, 0.6667, 0.115], ["Si", 0.0, 0.1667, 0.115], ["C", 0.1667, 0.6667, 0.1294], ["C", 0.3333, 0.0, 0.1294], ["C", 0.1667, 0.1667, 0.1294], ["C", 0.3333, 0.5, 0.1294], ["C", 0.5, 0.8333, 0.1294], ["C", 0.5, 0.3333, 0.1294], ["C", 0.6667, 0.6667, 0.1294], ["C", 0.8333, 0.0, 0.1294], ["C", 0.6667, 0.1667, 0.1294], ["C", 0.8333, 0.5, 0.1294], ["C", 0.0, 0.8333, 0.1294], ["C", 0.0, 0.3333, 0.1294], ["Si", 0.1667, 0.6667, 0.1725], ["Si", 0.3333, 0.0, 0.1725], ["Si", 0.1667, 0.1667, 0.1725], ["Si", 0.3333, 0.5, 0.1725], ["Si", 0.5, 0.8333, 0.1725], ["Si", 0.5, 0.3333, 0.1725], ["Si", 0.6667, 0.6667, 0.1725], ["Si", 0.8333, 0.0, 0.1725], ["Si", 0.6667, 0.1667, 0.1725], ["Si", 0.8333, 0.5, 0.1725], ["Si", 0.0, 0.8333, 0.1725], ["Si", 0.0, 0.3333, 0.1725], ["C", 1.0, 0.5, 0.1867], ["C", 0.1667, 0.8333, 0.1867], ["C", 0.0, 0.0, 0.1867], ["C", 0.1667, 0.3333, 0.1867], ["C", 0.3333, 0.6667, 0.1867], ["C", 0.3333, 0.1667, 0.1867], ["C", 0.5, 0.5, 0.1867], ["C", 0.6667, 0.8333, 0.1867], ["C", 0.5, 1.0, 0.1867], ["C", 0.6667, 0.3333, 0.1867], ["C", 0.8333, 0.6667, 0.1867], ["C", 0.8333, 0.1667, 0.1867], ["Si", 1.0, 0.5, 0.2299], ["Si", 0.1667, 0.8333, 0.2299], ["Si", 0.0, 0.0, 0.2299], ["Si", 0.1667, 0.3333, 0.2299], ["Si", 0.3333, 0.6667, 0.2299], ["Si", 0.3333, 0.1667, 0.2299], ["Si", 0.5, 0.5, 0.2299], ["Si", 0.6667, 0.8333, 0.2299], ["Si", 0.5, 1.0, 0.2299], ["Si", 0.6667, 0.3333, 0.2299], ["Si", 0.8333, 0.6667, 0.2299], ["Si", 0.8333, 0.1667, 0.2299], ["C", 0.1667, 0.6667, 0.2443], ["C", 0.3333, 0.0, 0.2443], ["C", 0.1667, 0.1667, 0.2443], ["C", 0.3333, 0.5, 0.2443], ["C", 0.5, 0.8333, 0.2443], ["C", 0.5, 0.3333, 0.2443], ["C", 0.6667, 0.6667, 0.2443], ["C", 0.8333, 0.0, 0.2443], ["C", 0.6667, 0.1667, 0.2443], ["C", 0.8333, 0.5, 0.2443], ["C", 0.0, 0.8333, 0.2443], ["C", 0.0, 0.3333, 0.2443], ["H", 0.1667, 0.6667, 0.2688], ["H", 0.3333, 0.0, 0.2688], ["H", 0.1667, 0.1667, 0.2688], ["H", 0.3333, 0.5, 0.2688], ["H", 0.5, 0.8333, 0.2688], ["H", 0.5, 0.3333, 0.2688], ["H", 0.6667, 0.6667, 0.2688], ["H", 0.8333, 0.0, 0.2688], ["H", 0.6667, 0.1667, 0.2688], ["H", 0.8333, 0.5, 0.2688], ["H", 0.0, 0.8333, 0.2688], ["H", 0.0, 0.3333, 0.2688], ["O", 0.1591, 0.7858, 0.9047], ["Sc", 0.1627, 0.0103, 0.6896], ["O", 0.4957, 0.5018, 0.9614], ["N", 0.3986, 0.8136, 0.8469], ["O", 0.1384, 0.6884, 0.7254], ["O", 0.4046, 0.0853, 0.8595], ["O", 0.3168, 0.6513, 0.9628], ["Sc", 0.356, 0.4465, 0.81], ["Hf", 0.6797, 0.4942, 0.8148], ["O", 0.6684, 0.3263, 0.665], ["Sc", 0.9121, 0.5837, 0.8735], ["Sc", 0.6892, 0.0481, 0.756], ["Sc", 0.7488, 0.0984, 0.8701], ["O", 0.5435, 0.5055, 0.7807], ["O", 0.1381, 0.2623, 0.9105], ["N", 0.3856, 0.6573, 0.7916], ["O", 0.6709, 0.1757, 0.7227], ["O", 0.8389, 0.5122, 0.7201], ["O", 0.0243, 0.4609, 0.7943], ["O", 0.2446, 0.3155, 0.7717], ["O", 0.6664, 0.6678, 0.7287], ["Hf", 0.0175, 0.8061, 0.81], ["O", 0.8152, 0.0112, 0.9005], ["Sc", 0.0515, 0.2454, 0.749], ["N", 0.3365, 0.1871, 0.9591], ["O", 0.907, 0.1791, 0.7836], ["N", 0.4947, 0.0027, 0.6656], ["Sc", 0.8336, 0.3321, 0.9348], ["Sc", 0.6662, 0.4823, 0.7465], ["O", 0.2441, 0.4975, 0.8448], ["Sc", 0.4786, 0.8412, 0.688], ["N", 0.6479, 0.1646, 0.9035], ["Sc", 0.5029, 0.1604, 0.6922], ["N", 0.6708, 0.8304, 0.9605], ["N", 0.9782, 0.4555, 0.8999], ["O", 0.9317, 0.2422, 0.8483], ["N", 0.8378, 0.6989, 0.9009], ["Sc", 0.4182, 0.6592, 0.8723], ["Sc", 0.85, 0.8435, 0.7513], ["Hf", 0.3196, 0.1935, 0.7511], ["Hf", 0.1034, 0.3856, 0.8802], ["N", 0.1509, 0.8404, 0.6649], ["N", 0.6689, 0.8413, 0.6678], ["O", 0.1393, 0.7405, 0.7836], ["N", 0.179, 0.3609, 0.6663], ["O", 0.4784, 0.3536, 0.8331], ["O", 0.7686, 0.9492, 0.84], ["Sc", 0.2983, 0.8801, 0.7527], ["Sc", 0.9731, 0.0985, 0.819], ["O", 0.4867, 0.3299, 0.7238], ["O", 0.6439, 0.0707, 0.8025], ["Sc", 0.0024, 0.8068, 0.936], ["O", 0.8319, 0.6646, 0.6616], ["O", 0.328, 0.6741, 0.663], ["O", 0.3166, 0.0293, 0.7221], ["Sc", 0.4873, 0.6672, 0.7521], ["Sc", 0.644, 0.9638, 0.9343], ["Hf", 0.819, 0.2968, 0.8092], ["Sc", 0.1651, 0.6265, 0.9335], ["O", 0.4766, 0.8661, 0.7359], ["O", 0.0064, 0.012, 0.6609], ["O", 0.6703, 0.3256, 0.9623], ["O", 0.504, 0.0025, 0.9613], ["Sc", 0.9674, 0.1027, 0.9331], ["N", 0.3135, 0.0564, 0.7839], ["O", 0.5902, 0.7435, 0.9007], ["Sc", 0.7532, 0.784, 0.8699], ["O", 0.9649, 0.8481, 0.7131], ["O", 0.5035, 0.5026, 0.6622], ["N", 0.7565, 0.3898, 0.8449], ["N", 0.0108, 0.979, 0.959], ["O", 0.8715, 0.6748, 0.7716], ["Sc", 0.5707, 0.2727, 0.8726], ["O", 0.1653, 0.1749, 0.7203], ["O", 0.184, 0.2339, 0.828], ["N", 0.8384, 0.1615, 0.958], ["Hf", 0.3007, 0.1328, 0.8259], ["N", 0.8416, 0.1781, 0.6658], ["Sc", 0.8276, 0.3291, 0.6941], ["O", 0.8297, 0.6628, 0.9631], ["Hf", 0.9775, 0.5542, 0.7588], ["O", 0.6693, 0.8495, 0.773], ["O", 0.8318, 0.6838, 0.8351], ["Hf", 0.9993, 0.6878, 0.6907], ["O", 0.8574, 0.042, 0.7305], ["Hf", 0.8546, 0.022, 0.6849], ["Sc", 0.5001, 0.1715, 0.9379], ["O", 0.3549, 0.5443, 0.7162], ["O", 0.1492, 0.7924, 0.9631], ["Hf", 0.5643, 0.8369, 0.815], ["O", 0.0159, 0.3921, 0.7273], ["N", 0.0022, 0.5131, 0.6672], ["O", 0.2696, 0.5514, 0.9043], ["O", 0.9773, 0.9529, 0.7883], ["Hf", 0.1748, 0.5115, 0.6919], ["Sc", 0.2097, 0.6313, 0.8154], ["Sc", 0.669, 0.6598, 0.6838], ["O", 0.9975, 0.4883, 0.963], ["Hf", 0.2485, 0.8696, 0.8651], ["O", 0.4872, 0.3263, 0.9074], ["Sc", 0.6669, 0.6675, 0.9362], ["Sc", 0.3442, 0.3413, 0.9325], ["N", 0.3378, 0.1806, 0.6663], ["Sc", 0.3416, 0.352, 0.6897], ["N", 0.1271, 0.9517, 0.8432], ["O", 0.5645, 0.6665, 0.8401], ["O", 0.0858, 0.6849, 0.8435], ["N", 0.7493, 0.3998, 0.7808]]}, "definitions": "The barrier for holes is the channel's valence edge less the insulator's, and that for electrons is the insulator's conduction edge less the channel's. By our own rule, the glass's valence edge passes over one filled level for every 20 anions, which in oxides usually puts it 0.2 to 0.7 eV under the highest, and with nitrogen can put it further. Its conduction edge passes over up to as many empty levels that are spread over fewer than ten atoms.", "run_times": ["r²SCAN and HSE06 on the channel's crystal (8 atoms): 8 s on 16 vCPUs (Intel Xeon).", "melt, quench and vibrations of the glass with PET-MAD, 6 runs (107 atoms): 1,738 to 2,647 s each on 4 vCPUs (AMD EPYC).", "r²SCAN relaxation of the glass in the DFT code, 6 runs (107 atoms): 257 to 616 s each on 16 vCPUs (Intel Xeon).", "levels of the glass in the DFT code, once with HSE06 and twice with dielectric-dependent PBE0, 6 runs (107 atoms): 509 to 854 s each on 16 vCPUs (Intel Xeon).", "melt and quench of the insulator on the channel with PET-MAD, 10 runs (276 atoms): 766 to 2,178 s each on 16 vCPUs (AMD EPYC, Intel Xeon).", "r²SCAN relaxation of the stack in the DFT code, 10 runs (372 atoms): 337 to 952 s each on 16 vCPUs (Intel Xeon)."]}